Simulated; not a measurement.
{"formula": "SmAsO4", "space_group": "I4_1/amd", "property": "electric field gradients and quadrupole couplings", "method": {"name": "r²SCAN", "program": "our DFT code", "known_error": "In our tests on 74 crystals, 83 quadrupole couplings of various elements lay typically 10% from the measured ones, and within 25% four times in five, though small ones can be far off."}, "notes": ["The gradients are for atoms at rest. Vzz is the tensor's principal value of largest size. A coupling is the size of eQVzz/h, for the isotope's tabulated quadrupole moment Q (Stone, IAEA, INDC(NDS)-0833, 2021).", "Any hyperfine field from the 4f moments of Sm is left out.", "The remaining notes are on the crystal's structure and ground state.", "Sm is calculated as trivalent, with its 4f electrons held in the core, so their moment and levels are left out. Its PAW file is pslibrary's, regenerated with an added f projector that was set by agreement with VASP.", "Sm's empty 4f level may really lie below the conduction band, and narrow the gap.", "The gap in r²SCAN is usually too narrow, unless a real 4f level lies inside it."], "values": {"sites": {"Sm": {"Vzz_1e21_V_per_m2": null}, "As": {"Vzz_1e21_V_per_m2": -3.6, "asymmetry": 0.0, "Vzz_axis": "along c", "isotope": "75As", "quadrupole_coupling_size_MHz": 27.1, "highest_NQR_line_MHz": 13.5}, "O": {"Vzz_1e21_V_per_m2": 12.7, "asymmetry": 0.07, "isotope": "17O", "quadrupole_coupling_size_MHz": 7.87, "highest_NQR_line_MHz": 2.36}}}, "structure": {"origin_choice": 2, "cell": {"a": 7.204, "c": 6.389}, "sites": [["Sm", "4a", 0, 0.75, 0.125], ["As", "4b", 0, 0.25, 0.375], ["O", "16h", 0, 0.0706, 0.2048]], "relaxed_in": "r²SCAN", "starting_structure": "a calculated one from the Materials Project"}, "ground_state": {"method": "r²SCAN", "program": "our DFT code", "energy_above_hull_meV_per_atom": 0, "magnetic_order_without_4f_moments": "none"}, "notes_on_the_results": {"notes": ["In 10²¹ V/m², Vzz comes out as −2.63 (asymmetry 0.00) at Sm. That isn't given as a value, since the 4f electrons are frozen as a round shell, which leaves out their own gradient.", "By Löwdin's projections, As's p orbital along the axis of Vzz holds 0.66 electrons, and the two across it 0.67 each on average. These counts move charge from anions to cations, so they compare only between sites with like neighbours, and to about 0.03 electron. In our tests an imbalance of under 0.2 electron followed the gradient poorly."]}, "run_times": {"this_property": ["Our DFT code, r²SCAN single point with electric field gradients (12 atoms, 6×6×6 k-mesh): 7 s on 4 vCPUs (AMD EPYC).", "Our DFT code, r²SCAN single point (12 atoms, 6×6×6 k-mesh): 10 s on 4 vCPUs (AMD EPYC).", "Together these used 68 vCPU-seconds."]}}